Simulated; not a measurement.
{"material": "SrVO₃ on diamond(001)", "family": "contacts to diamond", "design": {"semiconductor": "diamond", "face": "(001)", "contact": "SrVO3", "termination": null}, "name": "SrVO₃ on diamond(001)", "semiconductor": "diamond", "semiconductor_face": "(001)", "contact": "SrVO3", "contact_structure": "relaxed from COD 1512117", "contact_space_group": "Pm-3m", "spin": "none, so any magnetic order is left out", "terminating_element": null, "segregated_element": null, "method": "Periodic cells of alternating semiconductor and contact, each with two interfaces and its own orientation of the contact, which takes the strain. The learned potential PET-MAD chose each cell's endings and arrangement. Our DFT code then relaxed all but the semiconductor's middle in r²SCAN (PAW, 480 eV). A barrier joins r²SCAN's Fermi level to the bulk's HSE06 band edges through the electrostatic potential in that middle, with spin–orbit coupling in the valence edge. It and the interface energy are means of the cell's two interfaces. The interface energy is against the bulk semiconductor and the strained contact, whose strain energy is the learned potential's, at the chemical potentials given, which are in the middle of any range that is left free, and against the pure element for any added atoms. That with no reservoir has each cell at the potentials that favour it least, of those that the two crystals allow. A relaxation has settled once its forces are under 0.12 eV/Å and the next step promises under 0.03 eV, or once they are under 0.35 eV/Å and two steps have gained under 0.03 eV.", "check_against_measurements": {"summary": "This method failed its comparison with measurements on such contacts. Against published hole barriers of 38 contacts on bare or terminated diamond, it was 0.62 eV off (root mean square), and 0.31 eV too high on average. The difference between two contacts or terminations was 0.66 eV off, which ties with the 0.67 eV of predicting none. Compounds and interface energies are unchecked. That comparison came before terminated faces were made to keep their order, and a rerun of most of those cases was no better. The calculated gap is 5.30 eV, against a measured 5.47 (as quoted by Baumann and Nemanich, Journal of Applied Physics 83, 2072, 1998). So these values are this method's, and aren't known to be a real contact's.", "properties": {}}, "notes": ["with one cell, the barrier is that of the arrangement found, and another search could give a different one", "every interface is clean and at 0 K; the search lets the outer 3 to 4 Å of each crystal mix, which for a reactive metal can take up most or all of the contact, as that may be only 11 Å thick", "the search is short and can miss the lowest arrangement, and the barriers have no image lowering or band bending", "the k-mesh is shifted to leave out the zone's centre, so states at a band's very edge aren't sampled; a negative barrier means that the Fermi level lies in the band, and its size is rough", "VASP supplied the band edges' small steps from the k-mesh to the true extrema, and the spin–orbit shift"], "electron_barrier_eV": 4.14, "hole_barrier_eV": 1.15, "hse06_band_gap_eV": 5.3, "interface_energy_J_per_m2": 2.2, "interface_energy_with_no_reservoir_J_per_m2": 9.0, "values_are": "means over the cells", "cells_without_a_result": 0, "barrier_standard_error_eV": 0.14, "barrier_standard_error_is": "from the 0.14 eV by which such a contact's cells usually scatter", "chemical_potentials_against_the_elements_eV": {"C": 0.0, "Sr": -5.05, "V": -5.05, "O": -1.68}, "cells": [{"contact_face": "(100)", "contact_strains_percent": [4.0, 4.0], "area_angstrom2": 31.7, "formula": "C94O23Sr6V4", "electron_barrier_eV": 4.14, "hole_barrier_eV": 1.15, "interface_energy_J_per_m2": 2.2, "rough_electron_barriers_at_the_semiconductors_upper_and_lower_faces_from_the_field_in_its_middle_eV": [4.04, 4.25], "k_mesh": [6, 6, 1], "largest_force_eV_per_angstrom": 0.261, "relaxation_settled": true, "thickest_mixed_layer_angstrom": 0.2, "contact_atoms": 33, "contact_atoms_over_3.6_angstrom_from_the_semiconductors": 20, "structure_from_the_learned_potential": {"lattice_angstrom": [[2.518, 5.035, 0.0], [-5.035, 2.518, 0.0], [-0.796, -2.084, 30.213]], "species": ["O", "O", "Sr", "Sr", "O", "O", "O", "O", "C", "C", "C", "C", "O", "C", "C", "C", "C", "C", "C", "C", "C", "C", "C", "C", "C", "C", "C", "C", "C", "C", "C", "C", "C", "C", "C", "C", "C", "C", "C", "C", "C", "C", "C", "C", "C", "C", "C", "C", "C", "C", "C", "C", "C", "C", "C", "C", "C", "C", "C", "C", "C", "C", "C", "C", "C", "C", "C", "C", "C", "C", "C", "C", "C", "C", "C", "C", "C", "C", "C", "C", "C", "C", "C", "C", "C", "C", "C", "C", "C", "C", "C", "C", "C", "C", "C", "C", "C", "C", "C", "C", "C", "C", "C", "O", "O", "O", "O", "Sr", "Sr", "O", "O", "V", "V", "O", "O", "O", "O", "O", "O", "Sr", "Sr", "V", "V", "O", "O", "O", "O"], "cartesian_positions_angstrom": [[0.151, 1.225, -11.607], [-1.126, 4.932, -11.586], [-2.604, 2.629, -11.335], [1.15, 3.839, -11.308], [-3.839, 2.255, -9.234], [-1.19, 2.761, -9.244], [-3.544, 4.968, -9.205], [1.038, 5.123, -9.187], [-3.815, 2.43, -8.031], [-1.226, 2.598, -8.037], [-3.659, 5.027, -7.989], [1.144, 5.041, -7.975], [-1.251, 5.038, -7.847], [-2.52, 2.519, -7.193], [0.042, 2.525, -7.187], [2.479, 5.02, -7.179], [-2.457, 5.035, -7.074], [-0.055, 5.036, -7.06], [0.0, 1.254, -6.257], [-2.524, 1.278, -6.221], [-2.519, 3.764, -6.228], [-2.526, 6.299, -6.216], [-0.001, 3.761, -6.216], [-1.259, 1.265, -5.349], [-3.779, 3.765, -5.348], [-1.262, 3.761, -5.333], [1.255, 3.774, -5.335], [-1.267, 6.309, -5.334], [1.258, 2.512, -4.454], [1.26, 5.035, -4.452], [-1.26, 5.037, -4.448], [-1.258, 2.513, -4.447], [-3.778, 2.516, -4.445], [0.0, 5.036, -3.561], [-2.518, 2.518, -3.561], [-2.518, 5.036, -3.561], [0.0, 0.0, -3.561], [0.0, 2.518, -3.561], [0.0, 6.294, -2.67], [-2.518, 3.777, -2.67], [-2.518, 6.294, -2.67], [0.0, 1.259, -2.67], [0.0, 3.777, -2.67], [1.259, 3.777, -1.78], [-1.259, 1.259, -1.78], [-1.259, 3.777, -1.78], [-1.259, 6.294, -1.78], [-3.777, 3.777, -1.78], [1.259, 5.036, -0.89], [-1.259, 2.518, -0.89], [-1.259, 5.036, -0.89], [-3.777, 2.518, -0.89], [1.259, 2.518, -0.89], [-2.518, 5.036, 0.0], [0.0, 0.0, 0.0], [0.0, 2.518, 0.0], [0.0, 5.036, 0.0], [-2.518, 2.518, 0.0], [-2.518, 6.294, 0.89], [0.0, 1.259, 0.89], [0.0, 3.777, 0.89], [-2.518, 1.259, 0.89], [-2.518, 3.777, 0.89], [-1.259, 3.777, 1.78], [-1.259, 6.294, 1.78], [-3.777, 3.777, 1.78], [1.259, 3.777, 1.78], [-1.259, 1.259, 1.78], [-1.259, 5.036, 2.67], [-3.777, 2.518, 2.67], [1.259, 2.518, 2.67], [1.259, 5.036, 2.67], [-1.259, 2.518, 2.67], [0.0, 2.518, 3.561], [0.0, 5.036, 3.561], [-2.518, 2.518, 3.561], [-2.518, 5.036, 3.561], [0.0, 0.0, 3.561], [0.001, 3.774, 4.433], [-2.517, 6.285, 4.455], [-0.002, 6.298, 4.452], [-2.524, 3.786, 4.454], [-0.0, 1.256, 4.452], [-1.254, 3.807, 5.322], [1.252, 3.753, 5.322], [-1.26, 1.252, 5.324], [-1.254, 6.299, 5.369], [-3.784, 3.775, 5.365], [1.264, 4.968, 6.178], [-1.26, 2.58, 6.169], [1.235, 2.507, 6.252], [-1.244, 5.049, 6.259], [-3.771, 2.522, 6.272], [-2.455, 2.54, 7.148], [0.056, 5.022, 7.148], [2.466, 5.021, 7.139], [-0.055, 2.543, 7.148], [-2.524, 5.034, 7.159], [-1.987, 1.26, 7.839], [-0.514, 1.261, 7.835], [-2.406, 6.298, 7.974], [-2.632, 3.779, 7.995], [-0.01, 3.784, 8.004], [-1.24, 1.245, 9.087], [-1.945, 6.325, 9.107], [-3.076, 3.787, 9.135], [-0.051, 3.784, 9.238], [0.423, 1.859, 11.197], [-0.807, 5.529, 11.244], [-1.944, 2.833, 11.426], [1.809, 4.204, 11.417], [1.652, 4.308, 13.114], [-2.148, 3.027, 13.115], [-0.106, 3.635, 13.186], [-3.9, 2.388, 13.21], [-2.657, 4.797, 13.146], [-1.419, 1.01, 13.254], [1.854, 4.097, 15.09], [-1.924, 2.936, 15.08], [0.395, 1.785, 14.982], [-0.871, 5.53, 14.983], [1.523, 4.325, 16.92], [-2.252, 3.058, 16.93], [-0.106, 3.678, 16.895], [-3.835, 2.325, 16.866], [-2.714, 4.74, 16.92], [-1.359, 0.999, 16.84]]}, "structure_relaxed_in_r2scan": {"lattice_angstrom": [[2.518, 5.035, 0.0], [-5.035, 2.518, 0.0], [-0.455, -2.866, 30.308]], "species": ["O", "O", "Sr", "Sr", "O", "O", "O", "O", "C", "C", "C", "C", "O", "C", "C", "C", "C", "C", "C", "C", "C", "C", "C", "C", "C", "C", "C", "C", "C", "C", "C", "C", "C", "C", "C", "C", "C", "C", "C", "C", "C", "C", "C", "C", "C", "C", "C", "C", "C", "C", "C", "C", "C", "C", "C", "C", "C", "C", "C", "C", "C", "C", "C", "C", "C", "C", "C", "C", "C", "C", "C", "C", "C", "C", "C", "C", "C", "C", "C", "C", "C", "C", "C", "C", "C", "C", "C", "C", "C", "C", "C", "C", "C", "C", "C", "C", "C", "C", "C", "C", "C", "C", "C", "O", "O", "O", "O", "Sr", "Sr", "O", "O", "V", "V", "O", "O", "O", "O", "O", "O", "Sr", "Sr", "V", "V", "O", "O", "O", "O"], "cartesian_positions_angstrom": [[-0.065, 1.842, -11.738], [-1.374, 5.239, -11.708], [-2.888, 3.363, -11.0], [0.895, 4.2, -11.081], [-3.872, 2.283, -9.189], [-1.225, 2.922, -9.222], [-3.558, 5.069, -9.327], [1.082, 5.291, -9.144], [-3.818, 2.42, -7.989], [-1.234, 2.634, -8.043], [-3.698, 5.468, -8.058], [1.199, 4.687, -7.98], [-1.244, 5.082, -7.829], [-2.516, 2.512, -7.191], [0.027, 2.554, -7.189], [2.49, 4.996, -7.13], [-2.479, 5.097, -7.095], [-0.03, 4.994, -7.058], [0.005, 1.263, -6.286], [-2.498, 1.256, -6.237], [-2.537, 3.791, -6.257], [-2.493, 6.303, -6.181], [-0.031, 3.764, -6.192], [-1.249, 1.266, -5.36], [-3.784, 3.777, -5.364], [-1.277, 3.763, -5.334], [1.258, 3.773, -5.327], [-1.245, 6.302, -5.326], [1.258, 2.517, -4.451], [1.26, 5.036, -4.454], [-1.259, 5.035, -4.446], [-1.264, 2.516, -4.45], [-3.772, 2.521, -4.452], [0.0, 5.036, -3.561], [-2.518, 2.518, -3.561], [-2.518, 5.036, -3.561], [0.0, 0.0, -3.561], [0.0, 2.518, -3.561], [0.0, 6.294, -2.67], [-2.518, 3.777, -2.67], [-2.518, 6.294, -2.67], [0.0, 1.259, -2.67], [0.0, 3.777, -2.67], [1.259, 3.777, -1.78], [-1.259, 1.259, -1.78], [-1.259, 3.777, -1.78], [-1.259, 6.294, -1.78], [-3.777, 3.777, -1.78], [1.259, 5.036, -0.89], [-1.259, 2.518, -0.89], [-1.259, 5.036, -0.89], [-3.777, 2.518, -0.89], [1.259, 2.518, -0.89], [-2.518, 5.036, 0.0], [0.0, 0.0, 0.0], [0.0, 2.518, 0.0], [0.0, 5.036, 0.0], [-2.518, 2.518, 0.0], [-2.518, 6.294, 0.89], [0.0, 1.259, 0.89], [0.0, 3.777, 0.89], [-2.518, 1.259, 0.89], [-2.518, 3.777, 0.89], [-1.259, 3.777, 1.78], [-1.259, 6.294, 1.78], [-3.777, 3.777, 1.78], [1.259, 3.777, 1.78], [-1.259, 1.259, 1.78], [-1.259, 5.036, 2.67], [-3.777, 2.518, 2.67], [1.259, 2.518, 2.67], [1.259, 5.036, 2.67], [-1.259, 2.518, 2.67], [0.0, 2.518, 3.561], [0.0, 5.036, 3.561], [-2.518, 2.518, 3.561], [-2.518, 5.036, 3.561], [0.0, 0.0, 3.561], [0.006, 3.774, 4.438], [-2.516, 6.291, 4.457], [-0.005, 6.299, 4.442], [-2.523, 3.787, 4.455], [0.005, 1.254, 4.46], [-1.254, 3.801, 5.311], [1.257, 3.746, 5.336], [-1.269, 1.25, 5.312], [-1.252, 6.313, 5.355], [-3.773, 3.781, 5.388], [1.242, 4.958, 6.188], [-1.262, 2.553, 6.152], [1.251, 2.508, 6.304], [-1.239, 5.082, 6.228], [-3.757, 2.534, 6.29], [-2.439, 2.553, 7.155], [0.01, 5.011, 7.133], [2.451, 5.021, 7.127], [-0.083, 2.536, 7.133], [-2.469, 5.039, 7.182], [-2.013, 1.25, 7.816], [-0.517, 1.249, 7.815], [-2.374, 6.326, 7.963], [-2.106, 3.801, 8.057], [-0.372, 3.762, 8.025], [-1.279, 1.218, 9.045], [-1.864, 6.453, 9.062], [-2.599, 3.832, 9.304], [0.173, 3.678, 9.258], [0.544, 1.628, 10.706], [-0.863, 5.117, 10.898], [-1.887, 2.195, 11.586], [2.103, 4.144, 11.542], [1.641, 4.04, 13.161], [-2.176, 2.694, 13.159], [0.156, 3.175, 13.045], [-3.765, 2.124, 13.459], [-2.384, 4.404, 12.986], [-1.384, 0.595, 13.52], [1.936, 3.593, 15.061], [-1.703, 2.766, 15.053], [0.488, 1.478, 15.051], [-0.829, 5.163, 15.071], [1.579, 3.995, 16.936], [-2.127, 2.773, 16.972], [0.07, 3.19, 16.956], [-3.709, 2.14, 16.748], [-2.414, 4.457, 17.057], [-1.356, 0.597, 16.661]]}}], "notes_on_the_results": {"notes": ["the search could add or remove atoms at the chemical potentials given, as if from a reservoir, and the interface energy includes what that gained; had the two crystals been their only source, with pure elements left over, the same cells would give 9.00 J/m², or less if those elements reacted in turn"]}, "run_times": ["structure search with the learned potential PET-MAD, 4 runs (107 to 266 atoms): 816 to 1,712 s each on 16 vCPUs (AMD EPYC).", "r²SCAN relaxation in our DFT code (127 atoms): 278 s on 16 vCPUs (AMD EPYC).", "r²SCAN single point in our DFT code (127 atoms): 408 s on 16 vCPUs (Intel Xeon)."]}